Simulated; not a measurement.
{"formula": "SrFe4Sb12", "space_group": "Im-3", "property": "orbital make-up of the electronic states", "method": {"name": "r²SCAN, with Löwdin's projections of the states", "program": "our DFT code", "known_error": "In our tests on 61 crystals, our DFT code and VASP agreed within 0.05 eV on a centre and 1 point on a share nine times in ten, but another choice of orbitals often changes a share by 10 to 60% of itself, and typically moves a centre by 0.1 eV, or by 0.3 for an early metal's d and 0.7 for a metal's p."}, "notes": ["Our DFT code projects the states on free atoms' orbitals, made orthogonal by Löwdin's method, and our own script averages over energy, so counts and shares are approximate.", "A shell's centre is the mean energy of the middle 80% of its filled states, over all its element's atoms, and its marks are the means around their 10% and 90% points. Its count includes its share of the bonds, so a formally empty shell has one too.", "Energies are from the Fermi level, and states are counted down to −12 eV, or −17 for Sb 5s and Sb 5p. A shell may have gaps between its marks, so its centre is a mean and needn't be a level. Weight in a distant band can pull a mark far out, and the centre too.", "Densities of states are of both spins, and are converged to about 5%, except beside narrow peaks and in dips. Those at the Fermi level are averaged over about 0.1 eV, so beside a steep edge they take in its tail.", "The rest of the states lies in shells that aren't named, such as most elements' outer s, or in no orbital, as between the atoms. Most metals' empty p shells aren't projected on, so their neighbours' counts and shares take in part of that weight.", "The empty d shell of Sr is projected on for the shares, and not for the counts.", "The d shell of Sr is wide enough to take in part of the neighbours' states, so its weight at the Fermi level can be too high.", "These states are calculated without spin–orbit coupling, which would split Sb 5p.", "The remaining notes are on the crystal's structure and ground state.", "r²SCAN puts the magnetic metals Cr, Fe and Co too low in energy beside many of their compounds, so one that has been made can seem unstable, most of all where that element is among its competing phases.", "r²SCAN can give a metal moments that are too large, or that the real one lacks, and can choose the wrong order."], "values": {"filled_shells": {"Fe 3d": {"electrons_per_atom": 7.0, "centre_eV": -1.77, "lower_mark_eV": -3.5, "upper_mark_eV": -0.4}, "Sb 5s": {"electrons_per_atom": 1.7, "centre_eV": -9.36, "lower_mark_eV": -11.6, "upper_mark_eV": -5.1}, "Sb 5p": {"electrons_per_atom": 3.4, "centre_eV": -3.12, "lower_mark_eV": -7.1, "upper_mark_eV": -0.9}}, "states_at_the_fermi_level_per_eV_per_atom": 0.28, "mean_states_per_eV_per_atom_in_ranges_from_the_fermi_level": {"−1.5 to 0 eV": 0.82, "−0.3 to 0 eV": 0.47, "0 to 0.3 eV": 0.22, "0 to 1.5 eV": 0.45}, "shares_at_the_fermi_level_percent": {"Fe 3d": 55, "Sb 5p": 32, "Sb 5s": 4, "Sr 4d": 4, "the rest": 5}, "states_at_the_fermi_level_per_eV_per_atom_of_its_element": {"Sr 4d": 0.19, "Fe 3d": 0.64, "Sb 5s": 0.017, "Sb 5p": 0.12}}, "structure": {"cell": {"a": 9.224}, "sites": [["Sr", "2a", 0, 0, 0], ["Fe", "8c", 0.25, 0.25, 0.25], ["Sb", "24g", 0, 0.1606, 0.3381]], "relaxed_in": "r²SCAN", "starting_structure": "a calculated one from the Materials Project"}, "ground_state": {"method": "r²SCAN", "program": "our DFT code", "energy_above_hull_meV_per_atom": 41, "magnetic_order": "antiferromagnetic"}, "notes_on_the_results": {"notes": ["Within 1.5 eV of the Fermi level the density of states, per eV and atom and averaged over about 0.1 eV, is highest (1.54) at −1.45 eV. It stays above half of that from −2.93 to −1.12 eV. Within 1.5 eV of the Fermi level it is lowest (0.15) at +0.55 eV."]}, "run_times": {"this_property": ["Our DFT code, r²SCAN single point with density of states, 2 runs (34 atoms, 4×4×4 k-mesh, 7×7×7 k-mesh for the density of states, spin-polarised): 84 s to 1.8 min each on 16 vCPUs (AMD EPYC).", "Of these, the runs added for the analysis of the shells (methods run: r²SCAN) used 22 vCPU-minutes.", "Of these, the runs added for the analysis of the Fermi level (methods run: r²SCAN) used 28 vCPU-minutes.", "A calculation may also rest on runs that weren't added for it."]}}